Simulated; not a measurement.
{"formula": "Na2Mg(SO4)2·4H2O", "space_group": "P2_1/c", "property": "spin–orbit splittings at the band edges", "method": {"name": "r²SCAN with spin–orbit coupling", "program": "dft", "known_error": "In our tests on 11 semiconductors with no atom heavier than tellurium, r²SCAN's split-off energies were typically 5% under the measured ones (in Carrier and Wei, arXiv:cond-mat/0403409), while its gaps are usually too narrow, and its spin splittings have had only one test against measurement (Sakano et al., arXiv:1205.3005)."}, "notes": ["The bands, and so the gap, were made self-consistent with spin–orbit coupling, with no atom moved.", "The crystal has an inversion, which with time reversal keeps every level twofold, so no band's spins are split.", "Coordinates of k are in the reciprocal axes of the conventional cell.", "The remaining notes are on the crystal's structure and ground state.", "The gap in r²SCAN is typically 20 to 30% too narrow, by our tests."], "values": {"r²SCAN_gap_without_the_coupling_eV": 6.07, "r²SCAN_gap_with_the_coupling_eV": 6.07, "valence_top_at": "near k = (0.17, 0, −0.17)", "conduction_bottom_at": "Γ", "valence_spin_splitting_meV": 0, "valence_spin_splitting_coefficient_α_eV_Å": 0, "conduction_spin_splitting_meV": 0, "conduction_spin_splitting_coefficient_α_eV_Å": 0}, "structure": {"cell": {"a": 5.451, "b": 8.244, "c": 11.077, "beta": 100.17}, "sites": [["Na", "4e", 0.1218, 0.0741, 0.364], ["Mg", "2a", 0, 0, 0], ["H", "4e", 0.2211, 0.6368, 0.3412], ["H", "4e", 0.2322, 0.0527, 0.8175], ["H", "4e", 0.2368, 0.723, 0.0127], ["H", "4e", 0.3294, 0.6997, 0.6381], ["S", "4e", 0.3777, 0.2101, 0.6364], ["O", "4e", 0.1236, 0.5358, 0.3364], ["O", "4e", 0.1789, 0.7116, 0.5758], ["O", "4e", 0.2165, 0.0779, 0.5805], ["O", "4e", 0.3116, 0.1357, 0.0706], ["O", "4e", 0.3566, 0.2284, 0.7684], ["O", "4e", 0.356, 0.6734, 0.8687]], "relaxed_in": "r²SCAN", "starting_structure": "a measured one from the Crystallography Open Database"}, "ground_state": {"method": "r²SCAN", "program": "dft", "energy_above_hull_meV_per_atom": 0, "magnetic_order": "none"}, "notes_on_the_results": {"notes": ["Without the coupling, neither edge is a threefold level that lies clear of the other bands, so no split-off energy is given."]}, "run_times": {"this_property": ["r²SCAN+SOC single point with band energies (50 atoms, 24 k-points, with a search for the band edges over many further k-points): 34 s on 16 vCPUs (AMD EPYC)."]}}